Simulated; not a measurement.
{"formula": "SrFeF6", "space_group": "R-3m", "property": "magnetic ground state among collinear orders", "method": {"name": "r²SCAN+U (U = 2.5 eV on Fe)", "program": "dft", "known_error": "On oxides and halides with a U in our tests, it told rightly whether a magnet has a net moment or is an antiferromagnet in 158 of 184, missed measured ordered moments by 0.3 μB on average, and gave an order to 10 of 11 that really have none. Its competing phases and elements may have used one too. Put on one zero, their energies agreed within 0.13 meV per atom in nine of ten, but about one magnetic run in fifty ended in another state."}, "notes": ["The moments are spins alone, and a site's is that within a sphere whose radius is about 0.4 of its atom's shortest bond.", "The polarisation is averaged over about 0.1 eV."], "caution": "Some of these results are doubtful; see the notes after them.", "structure": {"cell": {"a": 7.169, "c": 6.764}, "sites": [["Sr", "3a", 0, 0, 0], ["Fe", "3b", 0, 0, 0.5], ["F", "18h", 0.1176, 0.8824, 0.6674]], "relaxed_in": "r²SCAN+U (U = 2.5 eV on Fe)", "starting_structure": "a calculated one, made by putting other elements into a structure from the Materials Project or the Crystallography Open Database and relaxing it with the learned potential PET-OMat"}, "values": {"magnetic_order": "ferromagnetic", "kind_of_order_is_decided_in_this_method": false, "net_moment_μB_per_formula_unit": 4.0, "magnetisation_T": 0.46, "site_moments_μB": {"Fe": 3.52}, "spin_polarisation_at_fermi_level_percent": 100, "whole_band_gap_of_the_insulating_spin_eV": 3.47, "list_of_orders": [{"order": "parallel spins", "energy_meV_per_magnetic_atom": 0}, {"order": "spins opposed in all of the Fe–Fe pairs at 4.71 Å and none at 6.12 Å", "energy_meV_per_magnetic_atom": 0.5}, {"order": "spins opposed in 1/3 of the Fe–Fe pairs at 4.71 Å and 1/3 at 6.12 Å", "energy_meV_per_magnetic_atom": 30}, {"order": "spins opposed in 2/3 of the Fe–Fe pairs at 4.71 Å and 2/3 at 6.12 Å", "energy_meV_per_magnetic_atom": 85}]}, "ground_state": {"method": "r²SCAN+U", "program": "dft", "energy_above_hull_meV_per_atom": 11}, "notes_on_the_results": {"notes": ["By their coarse meshes of k-points, the list's energies can be several meV off.", "The crystal lies 11 meV per atom above another structure of this formula, one built by analogy in space group P-1.", "The magnetic order is undecided, since the lowest states are too close to rank with confidence. One of them has opposed spins and no net moment, and the values are for another.", "This is the lowest state found from nine collinear starts. The list's distances and energies, per Fe, are from rougher runs with fewer k-points, on the structure relaxed from parallel spins. With the full k-points, and relaxed only where that promised a gain, the best other state lies 1.1 meV per Fe higher. The list leaves out further states, from +88 up.", "The Fe ions lie on a symmetry axis and, by a rough count from the net moment, may have their d level partly filled. Uniform strains that split it led to no clearly lower state, but no run started from a Jahn–Teller distortion that alternates from ion to ion. So r²SCAN+U could have missed a gap that needs such a distortion, or an order of the orbitals or charges.", "The electrons with a U may settle in several states, and this is the lowest that a search found in this cell.", "It is a half-metal, with its gap in the minority spin.", "The crystal comes out as a metal with its U, which suits insulators: a U favours moments, and an order of charges or orbitals that would open a gap can be missed."]}}